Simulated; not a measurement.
{"formula": "In8Ga6Sn", "space_group": "R-3", "property": "Bader charges", "method": {"name": "r²SCAN, with Bader's analysis of the density", "program": "our DFT code", "known_error": "In our tests on over 100 crystals, our DFT code's and VASP's mean charges of an element differed by 0.01 e in the median, and by about 0.3 e at most, in perchlorates, where our DFT code's match a calculation with all the electrons."}, "notes": ["A Bader charge is not an oxidation state: in a salt it's usually smaller, and in an alloy it also counts how the atoms share the space.", "Our own script averages the atoms' charges, and gives any maximum of the density on a bond between two like atoms of a non-metal or metalloid to those atoms.", "Electrons between the atoms, as in an electride, count as an atom's unless the density has a maximum there.", "The values leave out spin–orbit coupling.", "The remaining notes are on the crystal's structure and ground state.", "r²SCAN puts grey tin, the reference for Sn, about 0.1 eV per atom too far below white tin, the metal (against the real difference in Mehl et al., arXiv:2010.07168). So a metal's formation energy can be about 0.1 eV too high for each Sn atom, as our fit to measured intermetallics also finds, with a wide scatter. That changes its energy above the hull only where elemental Sn is a competing phase."], "structure": {"cell": {"a": 9.323, "c": 14.266}, "sites": [["In", "6c", 0, 0, 0.2204], ["In", "18f", 0.0221, 0.3828, 0.5722], ["Ga", "18f", 0.0052, 0.1757, 0.4092], ["Sn", "3a", 0, 0, 0]], "relaxed_in": "r²SCAN", "starting_structure": "a calculated one from the Alexandria database"}, "values": {"mean_charges_e": {"In": 0.11, "Ga": -0.12, "Sn": -0.19}, "mean_basin_volumes_Å3": {"In": 25.4, "Ga": 21.1, "Sn": 28.4}}, "ground_state": {"method": "r²SCAN", "program": "our DFT code", "energy_above_hull_meV_per_atom": 83, "magnetic_order": "none"}, "run_times": {"this_property": ["Our DFT code, r²SCAN single point with Bader charges (15 atoms, 7×7×7 k-mesh): 19 s on 16 vCPUs (AMD EPYC)."]}}